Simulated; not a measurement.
{"formula": "Sr2AmNbO6", "space_group": "P2_1/c", "property": "magnetic ground state among collinear orders", "method": {"name": "r²SCAN", "program": "dft", "known_error": "On compounds of Ce, Yb and the actinides in our tests, it told rightly whether a magnet has a net moment or is an antiferromagnet in 29 of 41, and gave moments to 30 of 43 that have no magnetic order."}, "notes": ["The moments are spins alone, and a site's is that within a sphere whose radius is about 0.4 of its atom's shortest bond.", "The values with spin–orbit coupling rest on a further run, with no atom moved and the spins started along c. All the others leave it out.", "Nearly all the compounds of Am from which the hull is built are copies of like elements' compounds, so a missing competing phase is likelier than usual.", "A partly filled 5f shell has several states in r²SCAN, and a calculation can end in one that is up to 0.1 eV per atom above the lowest, with another gap and another ranking of the magnetic orders. In our tests against measurement, r²SCAN bound trivalent americium too weakly, by about 0.8 eV for each Am atom, and tetravalent by 0.4. So it can make americium divalent where it really isn't.", "The moments on americium are the spins alone, without the orbital moment. In trivalent americium, the usual kind, the orbital moment cancels the spin, so americium may really have no moment.", "r²SCAN puts the filled 5f levels of americium too high and the empty ones too low, so the real gap may be much wider than r²SCAN's, as it was by 1.5 to 2 eV in our tests of three dioxides.", "The ground state's two gaps alone don't show whether spin–orbit coupling has inverted the bands.", "With spin–orbit coupling a gap in r²SCAN is usually too narrow, unless the bands are inverted, so it needn't be nearer the real one than the gap without."], "caution": "Some of these results are doubtful; see the notes after them.", "structure": {"cell": {"a": 5.875, "b": 5.987, "c": 10.15, "beta": 125.04}, "sites": [["Sr", "4e", 0.2594, 0.0425, 0.7484], ["Am", "2a", 0, 0, 0], ["Nb", "2d", 0.5, 0, 0.5], ["O", "4e", 0.1765, 0.0385, 0.2695], ["O", "4e", 0.271, 0.6909, 0.0436], ["O", "4e", 0.3714, 0.2285, 0.0567]], "relaxed_in": "r²SCAN", "starting_structure": "a guess, made by putting other elements into another crystal's structure, with its cell estimated from like compounds, by learned potentials and a fit to DFT's volumes"}, "values": {"magnetic_order": "ferromagnetic", "kind_of_order_is_decided_in_this_method": false, "net_moment_μB_per_formula_unit": 6.0, "magnetisation_T": 0.48, "site_moments_μB": {"Am": 5.34, "Nb": 0.04}, "with_spin_orbit": {"sizes_of_spin_moments_μB": {"Am": 5.14}, "net_spin_moment_μB_per_formula_unit": 5.83}, "without_it_on_the_same_k_points": {"sizes_of_spin_moments_μB": {"Am": 5.34}, "net_spin_moment_μB_per_formula_unit": 6.0}, "list_of_orders": [{"order": "parallel spins", "energy_meV_per_magnetic_atom": 0}, {"order": "spins opposed in all of the Am–Am pairs at 5.87 Å, half at 5.89 Å and all at 5.99 Å", "energy_meV_per_magnetic_atom": 1.0}, {"order": "spins opposed in none of the Am–Am pairs at 5.87 Å, half at 5.89 Å and none at 5.99 Å", "energy_meV_per_magnetic_atom": 1.4}, {"order": "spins opposed in none of the Am–Am pairs at 5.87 Å, all at 5.89 Å and none at 5.99 Å", "energy_meV_per_magnetic_atom": 1.5}]}, "ground_state": {"method": "r²SCAN", "program": "dft", "energy_above_hull_meV_per_atom": 10}, "notes_on_the_results": {"notes": ["By their coarse meshes of k-points, the list's energies can be several meV off.", "The magnetic order is undecided, since the lowest states are too close to rank with confidence. One of them has opposed spins and no net moment, and the values are for another.", "This is the lowest state found from eight collinear starts. The list's distances and energies, per Am, are from rougher runs with fewer k-points, on the structure relaxed from parallel spins. With the full k-points, and relaxed only where that promised a gain, the best other state lies 1.0 meV per Am higher. The gap depends on the order: in r²SCAN and on the same k-points, another state, with opposed spins and no net moment, has a gap that is 0.07 eV wider. In the rougher runs, an opposed order at +2.4 meV per Am has a gap in r²SCAN that is 0.22 eV wider than parallel spins'. The list leaves out further states, from +1.7 up."]}}